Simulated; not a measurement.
{"formula": "KVNiAs2", "space_group": "I-4m2", "property": "relaxed structure and formation energy", "method": {"name": "r²SCAN", "program": "dft", "known_error": "On compounds other than oxides and halides in our tests, it missed measured formation enthalpies by 0.06 eV per atom and volumes by 1.6% on average. Its competing phases and elements may have used any of our builds. Put on one zero, their energies agreed within 0.13 meV per atom in nine of ten, but about one magnetic run in fifty ended in another state."}, "notes": ["A learned potential took the relaxation's first steps, and DFT finished it. No distortion of lower symmetry was looked for, except any that an order of spins or orbitals brings, so the crystal may be unstable against one.", "The hull is built from a list of measured and predicted phases of these elements, in the same method. Most of those were relaxed by a learned potential and then loosely by DFT, which in a few left the potential's cell as it was.", "In our tests the cohesive energies of 22 transition metals missed by 0.4 eV per atom on average, and a compound carries its elements' errors in proportion.", "Our list of phases has no other structure of this formula, so none was compared.", "Its gap is called direct or indirect in the zone of the magnetic cell, which is twice as large as the crystal's primitive cell and folds its bands.", "r²SCAN can choose the wrong magnetic order, or give one to a crystal that really has none."], "caution": "Some of these results are doubtful; see the notes after them.", "structure": {"cell": {"a": 3.877, "c": 13.96}, "sites": [["K", "2a", 0, 0, 0], ["V", "2c", 0, 0.5, 0.25], ["Ni", "2d", 0, 0.5, 0.75], ["As", "4e", 0, 0, 0.3501]], "relaxed_in": "r²SCAN", "before_relaxation": {"source": "a guess, made by putting other elements into another crystal's structure, and relaxing or resizing it with learned potentials", "space_group": "I-4m2", "cell": {"a": 3.908, "c": 13.777}, "sites": [["K", "2a", 0, 0, 0], ["V", "2c", 0, 0.5, 0.25], ["Ni", "2d", 0, 0.5, 0.75], ["As", "4e", 0, 0, 0.3501]]}}, "values": {"formation_energy_eV_per_atom": -0.58, "energy_above_hull_meV_per_atom": 0, "cohesive_energy_eV_per_atom": 3.76, "band_gap_eV": 0.16, "gap_is_direct": false, "least_direct_gap_eV": 0.23, "density_g_per_cm3": 4.73, "volume_Å3_per_atom": 20.98, "magnetic_order": "antiferromagnetic", "kind_of_order_is_decided_in_this_method": true, "net_moment_μB_per_formula_unit": 0.0, "dimensions_of_bonding": 3, "is_polar": false, "nearest_neighbours_Å": {"Ni–As": 2.39, "V–As": 2.39, "K–As": 3.45}, "neighbours": {"K": "8 As at 3.45 Å [KAs₈ cube]", "V": "4 As at 2.39 Å and 4 Ni at 2.74 Å [VAs₄ tetrahedron]", "Ni": "4 As at 2.39 Å and 4 V at 2.74 Å [NiAs₄ tetrahedron]", "As": "2 V at 2.39 Å, 2 Ni at 2.39 Å and 4 K at 3.45 Å"}, "shortest_distances_of_other_pairs_Å": {"K–K": 3.88, "V–V": 3.88, "Ni–Ni": 3.88, "K–V": 3.99, "K–Ni": 3.99}, "lowest_mixture_of_other_formulas": [{"formula": "KNi2As2", "space_group": "C2/m", "share_of_atoms": 0.333, "formation_energy_eV_per_atom": -0.459, "structure_is_from": "OQMD"}, {"formula": "K2VAs2", "space_group": "Ibam", "share_of_atoms": 0.333, "formation_energy_eV_per_atom": -0.678, "structure_is_by_analogy": true}, {"formula": "VNiAs", "space_group": "Pnma", "share_of_atoms": 0.2, "formation_energy_eV_per_atom": -0.503, "structure_is_from": "the Materials Project"}, {"formula": "VAs", "space_group": "Cmcm", "share_of_atoms": 0.133, "formation_energy_eV_per_atom": -0.658, "structure_is_from": "the Materials Project"}], "energy_above_that_mixture_meV_per_atom": -13}, "notes_on_the_results": {"notes": ["Through its 4 As, V shares edges with 4 Ni, and corners with 4 V (V–As–V 108°). Through its 4 As, Ni shares edges with 4 V, and corners with 4 Ni (Ni–As–Ni 108°). That count leaves out K.", "The formation energy is relative to bcc K, bcc V, ferromagnetic fcc Ni and black As (not its usual form).", "The relaxed crystal is itself among the listed phases, one built by analogy with a form of KMnNiAs₂.", "Calculated moments can open a gap as narrow as this crystal's in one that is really a metal, as r²SCAN's do in TaSe₂, though a real gap may also be wider."]}, "run_times": {"relaxation_and_ground_state": ["The learned potential PET-OMat, first guess at the structure, which DFT may not use (5 atoms): 9 s on 4 vCPUs (AMD EPYC).", "r²SCAN single point, 9 runs: from 8 s (5 atoms, 400 k-points, light settings) to 41 s (5 atoms, 1,024 k-points, spin-polarised) on 4 vCPUs (Intel Xeon), summing to 3.6 min.", "r²SCAN single point (10 atoms, 512 k-points, spin-polarised): 23 s on 16 vCPUs (Intel Xeon).", "r²SCAN relaxation (5 atoms, 400 k-points, spin-polarised, 5 steps): 37 s on 4 vCPUs (Intel Xeon).", "r²SCAN single point (10 atoms, 288 k-points, spin-polarised, light settings): 79 s on 16 vCPUs (Intel Xeon).", "r²SCAN single point with band energies, 2 runs (10 atoms, 512 k-points, spin-polarised): 25 s (bands at 40 k-points) and 65 s (bands at 118 k-points) on 16 vCPUs (Intel Xeon).", "Together these used 69 vCPU-minutes."]}}